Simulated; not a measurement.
{"formula": "Na4AgBr5", "space_group": "R-3m", "property": "spin–orbit splittings at the band edges", "method": {"name": "r²SCAN with spin–orbit coupling", "program": "dft", "known_error": "In our tests on 11 semiconductors with no atom heavier than tellurium, r²SCAN's split-off energies were typically 5% under the measured ones (in Carrier and Wei, arXiv:cond-mat/0403409), while its gaps are usually too narrow, and its spin splittings have had only one test against measurement (Sakano et al., arXiv:1205.3005)."}, "notes": ["The bands, and so the gap, were made self-consistent with spin–orbit coupling, with no atom moved.", "The crystal has an inversion, which with time reversal keeps every level twofold, so no band's spins are split.", "The remaining notes are on the crystal's structure and ground state.", "r²SCAN+rVV10 puts Cu's and Ag's filled d levels too high, so such a compound's gap is typically 1 to 2 eV too narrow, and can close."], "structure": {"cell": {"a": 4.157, "c": 50.525}, "sites": [["Na", "6c", 0, 0, 0.2004], ["Na", "6c", 0, 0, 0.3987], ["Ag", "3a", 0, 0, 0], ["Br", "3b", 0, 0, 0.5], ["Br", "6c", 0, 0, 0.0991], ["Br", "6c", 0, 0, 0.3016]], "relaxed_in": "r²SCAN+rVV10", "starting_structure": "a calculated one from the Alexandria database"}, "values": {"r²SCAN_gap_without_the_coupling_eV": 3.32, "r²SCAN_gap_with_the_coupling_eV": 3.24, "valence_top_at": "Γ", "conduction_bottom_at": "Γ", "valence_spin_splitting_meV": 0, "valence_spin_splitting_coefficient_α_eV_Å": 0, "conduction_spin_splitting_meV": 0, "conduction_spin_splitting_coefficient_α_eV_Å": 0}, "ground_state": {"method": "r²SCAN+rVV10", "program": "dft", "energy_above_hull_meV_per_atom": 6, "magnetic_order": "none"}, "notes_on_the_results": {"notes": ["Without the coupling, neither edge is a threefold level that lies clear of the other bands, so no split-off energy is given."]}, "run_times": {"this_property": ["r²SCAN single point, 2 runs (10 atoms): 6 s (49 k-points) and 15 s (196 k-points) on 4 vCPUs (Intel Xeon).", "r²SCAN single point with band energies, 2 runs (10 atoms, 49 k-points): 6 s (bands at 6 k-points) and 13 s (bands at 28 k-points) on 4 vCPUs (Intel Xeon).", "r²SCAN+SOC single point with band energies (10 atoms, 49 k-points, with a search for the band edges over many further k-points): 6 s on 16 vCPUs (Intel Xeon).", "Together these used 4.3 vCPU-minutes."]}}